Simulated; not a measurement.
{"formula": "Na2Ca3Si3O10", "space_group": "C2/c", "property": "refractive index and optical absorption", "method": {"name": "r²SCAN by independent particles, moved to HSE06's gap, without excitons, local fields, phonons or spin–orbit coupling", "program": "dft", "known_error": "In our tests on 54 crystals with direct gaps over 1.2 eV, it missed the refractive index measured below the gap by 3% on average, while Abbe numbers were about a quarter too high, and absorption near the edge was often only half the measured."}, "notes": ["The onsets share the error of HSE06's gap. In our tests on 19 crystals other than halides to which it gave over 6 eV, HSE06 missed the measured gap, mostly an edge of absorption, by 0.65 eV on average, and was usually too narrow.", "The remaining notes are on the crystal's structure and ground state.", "The gap in r²SCAN is typically 20 to 30% too narrow, by our tests."], "values": {"refractive_index_at_long_wavelengths": 1.61, "electronic_permittivity": 2.58, "refractive_index_at_589_nm": 1.62, "refractive_index_at_589_nm_by_polarisation": {"at 35° from c": 1.61, "along b": 1.62, "at 38° from a": 1.63}, "birefringence_at_long_wavelengths": 0.013, "birefringence_at_589_nm": 0.014, "abbe_number": 65, "onset_of_direct_absorption_at_1_per_μm_eV": 6.84, "onset_above_band_gap_eV": 0.61, "onset_of_direct_absorption_at_10_per_μm_eV": 7.61, "direct_absorption_at_589_nm_per_μm": 0, "efficiency_of_an_ideal_solar_cell_0.5_μm_thick_by_direct_absorption_percent": 0.0}, "structure": {"cell": {"a": 16.286, "b": 5.134, "c": 11.315, "beta": 93.16}, "sites": [["Na", "8f", 0.0441, 0.232, 0.9656], ["Ca", "4c", 0.25, 0.25, 0], ["Ca", "8f", 0.1519, 0.2363, 0.7074], ["Si", "4e", 0, 0.2042, 0.25], ["Si", "8f", 0.1512, 0.312, 0.3964], ["O", "8f", 0.043, 0.0366, 0.1507], ["O", "8f", 0.0677, 0.4146, 0.314], ["O", "8f", 0.1413, 0.4392, 0.5261], ["O", "8f", 0.1554, -0.0004, 0.3909], ["O", "8f", 0.227, 0.4635, 0.3375]], "relaxed_in": "r²SCAN", "starting_structure": "a measured one from the Crystallography Open Database"}, "ground_state": {"method": "r²SCAN", "program": "dft", "energy_above_hull_meV_per_atom": 0, "magnetic_order": "none"}, "notes_on_the_results": {"notes": ["Every transition is moved up by 1.07 eV, which makes the least direct gap 6.31 eV, as in HSE06. The band gap in HSE06 is 6.23 eV, and without phonons nothing is absorbed between the two.", "The transition across r²SCAN's least direct gap, at Γ, is weak: its Kane energy 2|p|²/m is 0.30 eV, as a mean over polarisations. That is summed over the 2 transitions within about 0.03 eV of the lowest. The first transition at that point whose mean Kane energy is 1 eV or more lies 0.53 eV higher.", "Direct absorption that is under 1 per μm, but can still matter in a thick piece, begins at the least direct gap of 6.31 eV.", "Some polarisation reaches 1 per μm at 6.46 eV, and at 7.11 eV all of them do, a spread of 0.65 eV. The first polarisation lies at 39° from a and the last along b, 90° apart.", "Up to 13 eV, the mean ε₂, smoothed, has a peak of 3.1 at 10.6 eV."]}, "run_times": {"this_property": ["HSE06 single point with band energies (36 atoms, 12 k-points, bands at 3 k-points): 36 s on 16 vCPUs (AMD EPYC).", "r²SCAN single point with independent-particle optics, 2 runs (36 atoms, 40 k-points): 23 s (1 k-point for the optics, 96 empty bands) and 8.2 min (133 empty bands) on 16 vCPUs (AMD EPYC).", "Together these used 2.4 vCPU-hours."]}}